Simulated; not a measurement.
{"formula": "(NH4)2HAsO4", "space_group": "P2_1/c", "property": "orbital make-up of the electronic states", "method": {"name": "r²SCAN+rVV10, with Löwdin's projections of the states", "program": "our DFT code", "known_error": "In our tests on 61 crystals, our DFT code and VASP agreed within 0.05 eV on a centre and 1 point on a share nine times in ten, but another choice of orbitals often changes a share by 10 to 60% of itself, and typically moves a centre by 0.1 eV, or by 0.3 for an early metal's d and 0.7 for a metal's p."}, "notes": ["Our DFT code projects the states on free atoms' orbitals, made orthogonal by Löwdin's method, and our own script averages over energy, so counts and shares are approximate.", "A shell's centre is the mean energy of the middle 80% of its filled states, over all its element's atoms, and its marks are the means around their 10% and 90% points. Its count includes its share of the bonds, so a formally empty shell has one too.", "What a shell has below the lowest energy that is counted, as in the 2s bands of N, O and F, is left out, so its count can be short.", "Energies are from the valence-band top, and states are counted down to −12 eV, or −17 for As 4s. A shell may have gaps between its marks, so its centre is a mean and needn't be a level. Weight in a distant band can pull a mark far out, and the centre too.", "The shares of the highest filled and the lowest empty state are means over any states that are degenerate with them. Those within 0.3 eV can differ, since a flatter band nearby can outweigh that state.", "The rest of the states lies in shells that aren't named, such as most elements' outer s, or in no orbital, as between the atoms.", "The remaining notes are on the crystal's structure and ground state.", "In a crystal of molecules, the gap in r²SCAN+rVV10 was typically 35 to 45% narrower than by G₀W₀ in our tests."], "values": {"filled_shells": {"N 2p": {"electrons_per_atom": 4.3, "centre_eV": -6.28, "lower_mark_eV": -6.9, "upper_mark_eV": -3.2}, "H 1s": {"electrons_per_atom": 0.4, "centre_eV": -6.48, "lower_mark_eV": -7.3, "upper_mark_eV": -5.3}, "As 4s": {"electrons_per_atom": 0.5, "centre_eV": -7.96, "lower_mark_eV": -8.6, "upper_mark_eV": -5.2}, "As 4p": {"electrons_per_atom": 1.2, "centre_eV": -3.9, "lower_mark_eV": -6.6, "upper_mark_eV": -2.2}, "O 2p": {"electrons_per_atom": 5.0, "centre_eV": -1.73, "lower_mark_eV": -5.9, "upper_mark_eV": -0.2}}, "shares_within_0.3_eV_of_the_valence_band_top_percent": {"O 2p": 93, "N 2p": 5, "the rest": 1}, "shares_within_0.3_eV_of_the_conduction_band_bottom_percent": {"H 1s": 37, "As 4s": 17, "O 2p": 12, "the rest": 33}, "shares_of_the_highest_filled_state_percent": {"O 2p": 93, "N 2p": 6, "the rest": 1}, "shares_of_the_lowest_empty_state_percent": {"H 1s": 39, "As 4s": 17, "O 2p": 10, "the rest": 34}}, "structure": {"cell": {"a": 10.895, "b": 6.826, "c": 7.955, "beta": 109.17}, "sites": [["N", "4e", 0.0499, 0.1148, 0.2074], ["N", "4e", 0.3772, 0.1159, 0.1547], ["H", "4e", 0.0014, 0.1201, 0.2995], ["H", "4e", 0.0166, 0.6632, 0.4119], ["H", "4e", 0.0841, -0.0237, 0.1949], ["H", "4e", 0.1259, 0.2162, 0.2445], ["H", "4e", 0.3277, 0.6197, 0.9425], ["H", "4e", 0.3238, 0.1094, 0.0194], ["H", "4e", 0.333, 0.2142, 0.2154], ["H", "4e", 0.3809, -0.0216, 0.2114], ["H", "4e", 0.4707, 0.1646, 0.1684], ["As", "4e", 0.2523, 0.6036, 0.1845], ["O", "4e", 0.1136, 0.7313, 0.108], ["O", "4e", 0.2375, 0.1008, 0.7929], ["O", "4e", 0.2976, 0.5141, 0.0088], ["O", "4e", 0.3742, 0.7544, 0.8121]], "relaxed_in": "r²SCAN+rVV10", "starting_structure": "a measured one from the Crystallography Open Database"}, "ground_state": {"method": "r²SCAN+rVV10", "program": "our DFT code", "energy_above_hull_meV_per_atom": 8, "magnetic_order": "none"}, "run_times": {"this_property": ["Our DFT code, r²SCAN+rVV10 single point with density of states (64 atoms, 48 k-points, 384-point k-mesh for the density of states): 1.8 min on 16 vCPUs (AMD EPYC)."]}}